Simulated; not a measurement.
{"formula": "Ca2LaNbO6", "space_group": "R3", "property": "point defect", "of": {"defect": "Ca vacancy", "site": ["Ca", "3a", 0, 0, 0.4956]}, "method": {"name": "r²SCAN supercell at one k-point, searched from several starting structures in PBEsol, corrected for its size, and set against HSE06's band edges", "program": "VASP 6.6.1, with our DFT code for the band edges and the permittivity, and pydefect 0.10.1 for the correction"}, "notes": ["Only the nearest neighbours are listed, so longer bonds may be left out.", "The remaining notes are on the crystal's structure and ground state.", "The crystal lies 60 meV per atom above another structure of this formula, one built by analogy with a form of Ca₂NdNbO₆, in space group Pc.", "In a wide-gap oxide of Ti, V, Nb, Ta, Mo or W, the gap in r²SCAN is typically 0 to 15% below the measured edge of absorption, by our tests."], "caution": "Some of these results are doubtful; see the notes after them.", "structure": {"cell": {"a": 5.771, "c": 14.967}, "sites": [["Ca", "3a", 0, 0, 0], ["Ca", "3a", 0, 0, 0.4956], ["La", "3a", 0, 0, 0.2241], ["Nb", "3a", 0, 0, 0.71], ["O", "9b", 0.0163, 0.3926, 0.4383], ["O", "9b", 0.066, 0.6712, 0.2839]], "relaxed_in": "r²SCAN", "starting_structure": "a calculated one from the Alexandria database"}, "values": {"stable_charges": null, "transition_levels": null, "formation_energy_with_fermi_level_at_valence_band_top_eV": null, "formation_energy_with_fermi_level_in_mid_gap_eV": null}, "ground_state": {"method": "r²SCAN", "program": "our DFT code", "energy_above_hull_meV_per_atom": 60, "magnetic_order": "none"}, "notes_on_the_results": {"notes": ["Charges from +2 to −2 were calculated, in a supercell of 60 atoms whose images lie 10.1 Å apart. There, at one mean-value k-point, away from Γ, VASP relaxed 30 defect structures with PBEsol, and then, with r²SCAN, the best at each charge that the defect held. A relaxation stops, often at its first step in the second functional, once it is predicted to gain under 4 meV more in the first or 8 meV in the second, and that gain is counted. One that runs out of steps may have up to 50 meV left. The size correction (after Kumagai and Oba) uses a static permittivity of 21. Of two sites it is on the one that is lowest at a charge of −2, by 0.62 eV in PBEsol. Its other charges were started only there, and on another site its levels may differ.", "The band edges are HSE06's, by our DFT code, 5.3 eV apart. Aligned by the mean electrostatic potential, HSE06's valence-band top lies 0.71 eV below r²SCAN's, and its conduction-band bottom 0.42 eV above r²SCAN's, whose gap is 4.20 eV with the supercell's settings. Unless it is said below, a deep level stays put while those edges move, so its depth changes by that edge's shift.", "The defect's levels aren't settled, since at a charge of +1 the whole cell rearranged. Started from the same rearrangement, the perfect supercell gains nothing that matters in PBEsol, so the rearrangement is the defect's own, and reaches too far for this cell.", "The study goes on without counting those runs of the defect, so none of the numbers below is settled. That leaves no calculated state at a charge of +1, though one there may be stable. It may lie far lower, so any formation energy below may be far too high, and any charge beyond those that were calculated is a guess. As the Fermi level rises through the gap, the defect's charge goes from +2 to 0, then −1, then −2. (+2/0) isn't settled: at a charge of +1, a state that holds its electron may be missing. Whatever that state's energy, the charges +2 and 0 cross 0.85 eV above the valence-band top and 4.47 eV below the conduction-band bottom. The charge of 0 may not be stable at all, since the state at a charge of +1 may lie lower. (0/−1) isn't settled: it comes out 1.23 eV above the valence-band top and 4.09 eV below the conduction-band bottom, but would move towards the trapped hole's level by as much as that one is too deep. The crossing (0/−2) doesn't depend on that, and lies 1.35 eV above the valence-band top. (−1/−2) lies 1.47 eV above the valence-band top and 3.86 eV below the conduction-band bottom: its hole traps itself on a pair of O that were 2.76 Å apart. That comes from the closed shell's own orbital, counted from the band edge, which avoids the self-interaction that spreads such a carrier. This level moves with that edge, so HSE06's shift is no part of its depth.", "At a charge of −2, its 6 nearest O (at first 2.39 Å away) move about 0.2 Å outwards. At a charge of 0, one O atom nearby moves 1.6 Å, and then has 1 O at 1.49 Å, while one other O atom moves 0.8 Å. At a charge of +2, one O atom nearby moves 2.5 Å, into the empty site, and then has 2 O at 1.45 to 1.54 Å. At a charge of −1 the defect has the trapped hole. It is shared by two O, which close from 2.76 to 2.28 Å and hold 50% and 34% of its orbital.", "Formation energy, not settled: 0.25 eV with the Fermi level in mid-gap (1.17 eV at the valence-band top and −5.07 eV at the conduction-band bottom), under the conditions of growth that favour the defect most, with a chemical potential, counted from the element at 0 K, of −5.34 eV for Ca, in equilibrium with O₂ gas at 1000 K and 1 bar and solid CaO from the Materials Project. Under the conditions that favour it least, it costs 3.32 eV more. Where the energy is below zero, the defect would form until it had moved the Fermi level. These energies put the crystal 56 meV per atom above its competing phases of other formulas, so it is taken as level with them, which narrows the chemical potentials' range or fixes them.", "At a charge of −1 the defect can capture an electron from the conduction-band bottom, which frees 3.86 eV. Its luminescence isn't settled, since its levels aren't, so these numbers are only for information. The atoms then move, by 8.3 amu^½ Å in mass-weighted distance, and give 1.25 eV to phonons, so the emission peaks at 2.61 eV. Of that relaxation, 0.30 eV is the correction for the cell's size, mostly for the ions' polarisation beyond it. The motion and its forces are only those within the cell. By the forces that set off that motion, the phonons' mean energy is 57 meV, and so the Huang–Rhys factor is 22. That makes the band 0.63 eV wide at half its height in the cold, and 0.70 eV at 300 K. The two states' parabolas cross 1.4 eV up, which is the classical barrier to capture without light. Any error in HSE06's gap passes into these energies.", "At a charge of +2 at least one starting structure didn't settle, or rearranged the whole cell, and is left out. At a charge of 0 or above, the vacancy's holes can bond the anions around it in many ways. So further starting structures brought those anions together, or moved one towards the empty site. The most promising new structures, if any, were also relaxed in r²SCAN, and count where it finds them clearly lower. A still lower one isn't ruled out.", "These further numbers aren't settled. A state at a charge of +1 isn't counted, since the whole cell rearranged. If it is counted, then by r²SCAN's own states, at +2, +1, 0 and −2, without the trapped one, (+2/+1) lies 0.50 eV above the valence-band top, and (+1/0) lies 1.20 eV above the valence-band top."], "on_the_method": {"known_error": "This sort of defect wasn't checked systematically, but donors' levels deeper than 0.1 eV were 0.4 eV from measured ones on average, and anion vacancies' 0.6 eV; formation energies were 0.5 eV off for Schottky and Frenkel pairs, nearly all in halides, and a like calculation of neutral oxygen vacancies was 0.8 eV off."}}, "run_times": {"this_property": ["Our DFT code, r²SCAN single point (10 atoms, 4×4×4 k-mesh): 8 s on 4 vCPUs (AMD EPYC).", "Our DFT code, HSE06 single point with band energies (10 atoms, 50 k-points, bands at 6 k-points): 46 s on 16 vCPUs (AMD EPYC).", "Our DFT code, r²SCAN single point with band energies (10 atoms, 5×5×5 k-mesh, bands at 4 k-points): 9 s on 4 vCPUs (AMD EPYC).", "Our DFT code, r²SCAN DFPT Γ-point phonons, permittivity and Born charges with their ground state (10 atoms, 4×4×4 k-mesh, further k-points of its own for the field's response): 19 s on 16 vCPUs (AMD EPYC).", "pydefect, finite-size charge corrections, 32 runs: 2 to 3 s each on 4 vCPUs, summing to 71 s.", "Its runs, timed or not, include those on the perfect crystal, and any on an element, but not those behind its hull of competing phases."]}}